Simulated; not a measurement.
{"formula": "Ca8As5Cl", "space_group": "I-4", "property": "refractive index and optical absorption", "method": {"name": "r²SCAN+rVV10 by independent particles, moved to HSE06's gap, without excitons, local fields, phonons or spin–orbit coupling", "program": "dft", "known_error": "In our tests on 54 crystals with direct gaps over 1.2 eV, it missed the refractive index measured below the gap by 3% on average, while Abbe numbers were about a quarter too high, and absorption near the edge was often only half the measured."}, "notes": ["The onsets share the error of HSE06's gap. In our tests on 150 semiconductors to which it gave 1 to 4 eV, HSE06 missed the measured gap by 0.3 eV on average, and was up to about 1 eV too narrow in ionic ones.", "The remaining notes are on the crystal's structure and ground state.", "The gap in r²SCAN+rVV10 is typically 20 to 30% too narrow, by our tests."], "caution": "Some of these results are doubtful; see the notes after them.", "structure": {"cell": {"a": 8.877, "c": 8.912}, "sites": [["Ca", "8g", 0.0695, 0.1732, 0.304], ["Ca", "8g", 0.0733, 0.3118, 0.9294], ["As", "2a", 0, 0, 0], ["As", "8g", 0.1327, 0.2496, 0.6174], ["Cl", "2c", 0, 0.5, 0.25]], "relaxed_in": "r²SCAN+rVV10", "starting_structure": "a calculated one from the Alexandria database"}, "values": {"refractive_index_at_long_wavelengths": 2.78, "electronic_permittivity": 7.73, "refractive_index_at_589_nm": 3.31, "refractive_index_at_589_nm_by_polarisation": {"across c": 3.28, "along c": 3.38}, "birefringence_at_long_wavelengths": 0.037, "birefringence_at_589_nm": 0.102, "abbe_number": null, "onset_of_direct_absorption_at_1_per_μm_eV": 2.3, "onset_above_band_gap_eV": 0.27, "onset_of_direct_absorption_at_10_per_μm_eV": 2.53, "direct_absorption_at_589_nm_per_μm": 0.13, "efficiency_of_an_ideal_solar_cell_0.5_μm_thick_by_direct_absorption_percent": 15.4}, "ground_state": {"method": "r²SCAN+rVV10", "program": "dft", "energy_above_hull_meV_per_atom": 0, "magnetic_order": "none"}, "notes_on_the_results": {"notes": ["Every transition is moved up by 0.28 eV, which makes the least direct gap 2.03 eV, as in HSE06. That is also its band gap.", "The transition across r²SCAN+rVV10's least direct gap, at Γ, is weak: its Kane energy 2|p|²/m is 0.29 eV, as a mean over polarisations (0.44 across c and 0.00 along c). That is summed over the 2 transitions within about 0.03 eV of the lowest. The first transition at that point whose mean Kane energy is 1 eV or more lies 0.29 eV higher.", "The polarisations' onsets lie close together: their spread, from where one reaches 1 per μm to where all do, is 0.01 eV.", "Up to 9 eV, the mean ε₂, smoothed by 0.1 eV, has peaks of 12 at 3.2 eV and 9.3 at 5.1 eV.", "Light of 589 nm lies above the direct gap, so the index there is the real part of a complex one, which we haven't tested and which can change fast with the wavelength. The mean index rises by 0.7935 from 656 to 486 nm, for an Abbe number of 2.9, which doesn't count, since the crystal absorbs at or near those wavelengths.", "Sunlight (AM1.5G) offers 13.9 mA/cm² above the band gap of 2.03 eV, of which a film 500 nm thick on a mirror, with no reflection at its front, absorbs 9.7. With only the radiative loss of a perfect absorber with that gap, a film's efficiency would be 15.4%.", "Spin–orbit coupling, which is left out, narrows the band gap by 0.07 eV, and may move the onsets by as much."]}, "run_times": {"this_property": ["HSE06 single point with band energies (14 atoms, 3×3×3 k-mesh, bands at 4 k-points): 59 s on 16 vCPUs (Intel Xeon).", "r²SCAN+rVV10 single point with independent-particle optics (14 atoms, 4×4×4 k-mesh, 186 bands, k·p interpolation between the k-points): 91 s on 4 vCPUs (AMD EPYC).", "r²SCAN+rVV10 single point with independent-particle optics (14 atoms, 4×4×4 k-mesh, 1 k-point for the optics, 65 empty bands): 31 s on 4 vCPUs (AMD EPYC).", "Together these used 24 vCPU-minutes."]}}